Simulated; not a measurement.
{"material": "amorphous As₄₈Ga₁₇Se₃₅", "nominal_atomic_percent": {"As": 48.0, "Ga": 17.0, "Se": 35.0}, "how_its_cells_were_made": "A learned potential (a NEP) cooled 6 melts of about 100 atoms (starting temperature 1200 K) at 0.7 K/ps, under 0.3 GPa, and another, PET-MAD, annealed them. VASP, in r²SCAN+rVV10 without spin, then relaxed each glass's atoms and volume at 0 K. The melts were cooled under a load, which was chosen to bring six trial glasses near their measured densities. So fast a quench leaves more disorder than a real glass has, and the composition may really crystallise or unmix.", "caution": "Some of these results are doubtful; see the notes after them.", "cell": "Number 1 of 6. One cell's values scatter about the glass's.", "atoms_in_the_cell": {"As": 47, "Ga": 17, "Se": 34}, "structure": {"method": "A learned potential's quench, last relaxed in r²SCAN+rVV10 by our DFT code.", "cubic_cell_side_angstrom": 13.652, "positions_angstrom": {"As": [[10.1, 10.91, 7.2], [0.05, 10.83, 4.75], [10.85, 2.76, 4.33], [9.25, 11.23, 13.03], [10.09, 7.33, 5.85], [9.31, 9.43, 11.39], [9.38, 0.87, 0.99], [8.92, 2.09, 11.27], [5.18, 12.27, 5.06], [7.8, 8.4, 6.05], [6.62, 13.13, 11.44], [13.17, 9.5, 2.73], [8.41, 10.73, 5.35], [10.24, 3.06, 0.18], [3.99, 6.6, 12.08], [9.95, 0.66, 3.41], [6.76, 11.74, 6.87], [10.32, 6.94, 8.3], [11.25, 10.78, 10.4], [3.42, 6.3, 9.66], [6.77, 6.01, 8.43], [10.65, 12.81, 11.79], [5.59, 6.86, 3.23], [10.57, 9.57, 0.59], [7.58, 10.25, 9.84], [5.09, 4.44, 9.46], [5.03, 7.83, 8.45], [10.96, 10.66, 2.72], [5.9, 5.06, 11.74], [2.16, 11.74, 3.91], [7.56, 0.69, 3.91], [12.37, 8.48, 8.27], [6.89, 2.99, 4.64], [11.39, 3.91, 2.22], [3.22, 11.19, 6.1], [5.91, 8.59, 10.61], [7.51, 6.68, 10.73], [7.02, 1.62, 1.44], [7.08, 12.22, 0.06], [9.45, 6.0, 13.47], [8.87, 9.01, 8.16], [11.55, 9.33, 6.07], [5.88, 5.37, 1.24], [10.94, 6.36, 1.77], [8.82, 13.45, 10.24], [8.51, 8.18, 0.76], [4.14, 3.71, 1.34]], "Ga": [[0.97, 8.61, 5.44], [3.28, 4.1, 3.6], [3.75, 11.2, 12.89], [10.05, 3.07, 7.55], [0.14, 2.89, 6.9], [2.82, 4.74, 13.17], [2.18, 0.86, 13.16], [0.23, 3.76, 2.09], [1.13, 11.3, 10.46], [1.38, 3.25, 9.81], [12.79, 4.77, 12.17], [1.8, 0.57, 3.79], [3.86, 1.92, 6.8], [7.68, 0.35, 6.56], [1.1, 13.61, 7.81], [0.13, 11.36, 13.62], [3.63, 9.83, 2.93]], "Se": [[8.94, 7.16, 2.91], [2.86, 2.69, 11.69], [0.3, 5.3, 10.2], [2.36, 3.77, 7.52], [3.7, 7.61, 1.96], [2.07, 10.04, 0.52], [8.99, 4.04, 5.34], [6.59, 1.86, 12.01], [8.9, 3.78, 9.54], [3.84, 1.75, 4.36], [11.96, 4.43, 6.95], [11.16, 6.5, 11.9], [3.41, 10.82, 10.55], [5.9, 10.17, 13.47], [3.46, 0.04, 8.13], [13.32, 7.38, 3.79], [0.73, 7.47, 7.53], [4.71, 5.49, 4.98], [12.16, 2.48, 12.54], [0.14, 0.79, 5.63], [7.69, 3.87, 2.03], [6.32, 2.34, 7.09], [0.15, 11.51, 8.31], [12.25, 12.36, 1.56], [13.44, 1.59, 9.08], [0.65, 5.43, 0.39], [13.12, 9.84, 11.71], [1.0, 4.39, 4.23], [0.5, 13.2, 12.03], [0.86, 1.42, 1.64], [3.43, 8.91, 5.3], [5.8, 10.89, 3.21], [4.06, 13.36, 0.3], [10.03, 0.76, 6.96]]}}, "density": {"method": "The volume that VASP's r²SCAN+rVV10 gave after the learned potential's quench.", "known_error": "It was about 4% under the measured density in 32 chalcogenide glasses and films.", "g_per_cm3": 4.82}, "thermal_conductivity": {"method": "Calculated by the harmonic theory of Allen and Feldman, in r²SCAN+rVV10 without spin, by our plane-wave PAW DFT code. That relaxed the cell's atoms again at its volume, to 0.003 eV/Å, and found its force constants by perturbation theory, at 420 eV and Γ. They were interpolated to 4×4×4 wavevectors, with the long-ranged forces of the Born charges. A mode's diffusivity sums its couplings to the others by the heat flux, and we gave that sum's delta function a Gaussian's standard deviation of 0.49 meV, which is four spacings of the lower half of the modes. The modes have Bose–Einstein statistics, and the structure is frozen at every temperature. Anharmonicity, the long free paths of sound waves, any electrons' heat and a film's interfaces are left out.", "known_error": "It usually reads low, and it failed its check on changes. For about 35 chalcogenide glasses and films at room temperature, it gave a median of about 0.75 of the measured value, and 0.6 to 1.15 for eight in ten. Most bulk selenides read about 0.7, as did Ge₂Sb₂Te₅, the best-measured film, while one laboratory's films and two Te-rich glasses mostly read high. It followed the changes among bulk Ge–Ga–Se glasses, but among like tellurides it did worse than assuming none. Other temperatures are unchecked, and many such glasses soften or crystallise below 600 K.", "at_300_k_w_per_m_k": 0.184, "along_x_y_and_z_at_300_k_w_per_m_k": [0.202, 0.159, 0.191], "by_temperature_w_per_m_k": {"100 K": 0.159, "150 K": 0.173, "200 K": 0.179, "250 K": 0.182, "300 K": 0.184, "400 K": 0.186, "500 K": 0.187, "600 K": 0.187}}, "dielectric_response": {"method": "Perturbation theory in r²SCAN+rVV10 by our DFT code, on one shifted k-point, with the ions' part from the harmonic modes at Γ. One soft mode can dominate that part in a cell.", "known_error": "These weren't checked against measurements, and defect levels in a quenched cell's gap can inflate them. In 99 chalcogenide cells the electronic constant was a median 6% above that of a method in VASP, and the static one 9%.", "electronic_dielectric_constant": 10.4, "static_dielectric_constant": 16.2, "mean_born_charges_e": {"As": 0.35, "Ga": 2.74, "Se": -1.85}}, "notes_on_the_results": {"caution": ["Some or all of this glass's cells have partly unmixed, into domains about as wide as a cell. So the values can depend on the cell's size, and needn't be a uniform glass's."]}, "run_times": ["r²SCAN+rVV10 relaxation, perturbation theory with a field and Allen–Feldman sums in our DFT code (98 atoms): 3,454 s on 16 vCPUs (AMD EPYC)."]}